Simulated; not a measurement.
{"formula": "K3ErV2O8", "space_group": "P-3m1", "property": "Seebeck coefficient against doping and temperature", "of": {"carriers": "holes"}, "method": {"name": "Boltzmann equation at a constant relaxation time, on HSE06's bands without spin–orbit coupling, as our own script fitted them to its levels and r²SCAN's", "program": "Our DFT code and BoltzTraP2 26.3.1", "known_error": "In our only tests with gaps over 1 eV in r²SCAN, on three oxides and TiCoSb, whose gaps reach 2.2 eV, it fell short of all 14 measured coefficients, typically by a third. Those tests were with spin–orbit coupling."}, "notes": ["BoltzTraP2 interpolated the bands from 123 k-points that symmetry leaves distinct, and misses further points near the edges by about 2 meV.", "Each mass is that of one parabolic band with as many holes and the same conductivity or Seebeck coefficient.", "The values without an axis are for grains of all orientations side by side.", "While one sign of carrier conducts, the coefficient depends on how the relaxation time changes with energy, and not on its length. The second set of values has scattering in proportion to the density of states, which in doped crystals missed measurements by more, nearly always falling short, and sometimes had the wrong sign.", "Doping only moves the Fermi level in the static crystal's bands, which is crude at 10²¹ per cm³. Phonon drag and polarons are left out, and whether the crystal can be so doped or so heated isn't calculated.", "The remaining notes are on the crystal's structure and ground state.", "Er is calculated as trivalent, with its 4f electrons held in the core, so their moment and levels are left out. Its PAW file is pslibrary's, regenerated with an added f projector that was set by agreement with VASP.", "The gap in r²SCAN is usually too narrow, but the 4f levels that are left out, above all Pr's and Tb's, can really lie inside a wide gap, and make the real one narrower still."], "caution": "Some of these results are doubtful; see the notes after them.", "structure": {"cell": {"a": 5.888, "c": 7.501}, "sites": [["K", "1a", 0, 0, 0], ["K", "2d", "1/3", "2/3", 0.3181], ["Er", "1b", 0, 0, 0.5], ["V", "2d", "1/3", "2/3", 0.759], ["O", "2d", "1/3", "2/3", 0.9782], ["O", "6i", 0.1743, 0.8257, 0.6769]], "relaxed_in": "r²SCAN", "starting_structure": "a calculated one from the Open Quantum Materials Database"}, "values": {"net_doping_per_cm3": [1e+18, 1e+19, 1e+20, 1e+21], "seebeck_coefficient_microvolt_per_K": {"300 K": [759, 561, 364, 172], "600 K": [821, 622, 424, 226], "900 K": [853, 655, 456, 258]}, "seebeck_coefficient_with_scattering_by_density_of_states_microvolt_per_K": {"300 K": [709, 511, 315, 134], "600 K": [792, 594, 396, 202], "900 K": [835, 637, 439, 243]}, "seebeck_coefficient_by_axis_microvolt_per_K": {"a": {"300 K": [762, 564, 367, 175], "600 K": [826, 628, 429, 232], "900 K": [859, 660, 462, 264]}, "c": {"300 K": [752, 554, 356, 163], "600 K": [807, 609, 410, 212], "900 K": [838, 639, 441, 242]}}, "conductivity_over_relaxation_time_1e18_per_ohm_m_s": {"300 K": [0.0092, 0.092, 0.92, 8.6], "600 K": [0.0069, 0.069, 0.69, 6.5], "900 K": [0.0055, 0.055, 0.54, 5.2]}, "conductivity_over_relaxation_time_by_axis_1e18_per_ohm_m_s": {"a": {"300 K": [0.0096, 0.096, 0.96, 9.1], "600 K": [0.0075, 0.075, 0.75, 7.1], "900 K": [0.0061, 0.061, 0.6, 5.8]}, "c": {"300 K": [0.0084, 0.084, 0.83, 7.6], "600 K": [0.0058, 0.058, 0.57, 5.3], "900 K": [0.0043, 0.043, 0.42, 4.0]}}, "fermi_level_below_the_valence_band_top_eV": {"300 K": [-0.17, -0.11, -0.05, 0.02], "600 K": [-0.39, -0.27, -0.15, -0.03], "900 K": [-0.63, -0.45, -0.27, -0.09]}, "conductivity_mass_in_electron_masses": {"300 K": [3.1, 3.1, 3.1, 3.3], "600 K": [4.1, 4.1, 4.1, 4.3], "900 K": [5.2, 5.2, 5.2, 5.4]}, "seebeck_mass_in_electron_masses": {"300 K": [7.8, 7.8, 7.8, 7.5], "600 K": [6.3, 6.3, 6.3, 6.0], "900 K": [5.4, 5.4, 5.4, 5.2]}, "highest_power_factor_over_relaxation_time_1e10_W_per_m_K2_s": {"300 K": 25, "600 K": 33, "900 K": 35}, "doping_at_that_power_factor_per_cm3": {"300 K": 1e+21, "600 K": 1e+21, "900 K": 1e+21}, "seebeck_coefficient_at_that_power_factor_microvolt_per_K": {"300 K": 175, "600 K": 226, "900 K": 258}, "gap_of_these_bands_eV": 4.98}, "ground_state": {"method": "r²SCAN", "program": "our DFT code", "energy_above_hull_meV_per_atom": 0, "magnetic_order_without_4f_moments": "none"}, "notes_on_the_results": {"notes": ["The bands are r²SCAN's, corrected by a fit to HSE06's own levels at 54 k-points. Near the edges the fit misses a point that is left out of it by about 5 meV, on average.", "The bands have a gap of 4.98 eV, against a gap of 3.79 eV in r²SCAN. The 4f electrons of Er are held in the core. That leaves out their moments, which would scatter the carriers, and their levels, which may lie in the gap and trap them.", "Within 0.3 eV of their top, the valence bands have maxima at M (3 valleys), at A (one valley, 0.07 eV lower), at A (one valley, 0.12 eV lower), at Γ (one valley, shared by 2 bands, 0.21 eV lower) and further off at other points. Valleys with a barrier of under 15 meV between them count as one.", "These bands leave out spin–orbit coupling, which our DFT code can't give with the PAW files that we made to hold 4f in the core. It would change the coefficient wherever it splits or moves a band's edge. In VASP's r²SCAN, the bands have a gap of 3.76 eV with it, and a gap of 3.79 eV without.", "The highest power factor is sought among the dopings of 10¹⁷ to 10²¹ per cm³ that give the coefficient the carriers' own sign, and leave the Fermi level within 0.5 eV of the gap. At 600 and 900 K it is still rising at one of those limits."]}, "run_times": {"this_property": ["Our DFT code, r²SCAN single point with band energies, 3 runs (14 atoms, 48 k-points): from 7 s (bands at 7 k-points) to 22 s (bands at 23 k-points) on 4 vCPUs (Intel Xeon), summing to 39 s.", "Our DFT code, r²SCAN single point with band energies (14 atoms, 48 k-points, bands at 109 k-points): 17 s on 16 vCPUs (Intel Xeon).", "Gaussian-process model of a hybrid's correction to the bands, 3 runs: 2 s each on 4 vCPUs (AMD EPYC), summing to 6 s.", "Our DFT code, HSE06 single point with band energies, 2 runs (14 atoms, 36 k-points, light settings): 1.9 min (bands at 20 k-points) and 5.1 min (bands at 27 k-points) on 16 vCPUs.", "BoltzTraP2, band interpolation and Boltzmann transport (14 atoms, 11 bands, 123 irreducible k-points): 6 s on 4 vCPUs (AMD EPYC).", "BoltzTraP2, band interpolation and search for valleys (14 atoms, 11 bands, 123 irreducible k-points): 3 s on 4 vCPUs (AMD EPYC).", "Together these used 2.0 vCPU-hours."]}}